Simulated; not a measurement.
{"formula": "Cs2LiAgF6", "space_group": "P-3m1", "property": "orbital make-up of the electronic states", "method": {"name": "r²SCAN, with Löwdin's projections of the states", "program": "our DFT code", "known_error": "In our tests on 61 crystals, our DFT code and VASP agreed within 0.05 eV on a centre and 1 point on a share nine times in ten, but another choice of orbitals often changes a share by 10 to 60% of itself, and typically moves a centre by 0.1 eV, or by 0.3 for an early metal's d and 0.7 for a metal's p."}, "notes": ["Our DFT code projects the states on free atoms' orbitals, made orthogonal by Löwdin's method, and our own script averages over energy, so counts and shares are approximate.", "A shell's centre is the mean energy of the middle 80% of its filled states, over all its element's atoms, and its marks are the means around their 10% and 90% points. Its count includes its share of the bonds, so a formally empty shell has one too.", "What a shell has below the lowest energy that is counted, as in the 2s bands of N, O and F, is left out, so its count can be short.", "Energies are from the valence-band top, and states are counted down to −12 eV, or −17 for Cs 5p. A shell may have gaps between its marks, so its centre is a mean and needn't be a level. Weight in a distant band can pull a mark far out, and the centre too.", "The shares of the highest filled and the lowest empty state are means over any states that are degenerate with them. Those within 0.3 eV can differ, since a flatter band nearby can outweigh that state.", "The rest of the states lies in shells that aren't named, such as most elements' outer s, or in no orbital, as between the atoms. Most metals' empty p shells aren't projected on, so their neighbours' counts and shares take in part of that weight.", "The empty d shell of Cs isn't projected on, so the other atoms' shares take in part of that weight.", "These states are calculated without spin–orbit coupling, which would split Cs 5p.", "The remaining notes are on the crystal's structure and ground state.", "r²SCAN can choose the wrong magnetic order, or give one to a crystal that really has none."], "caution": "The crystal's structure or ground state is in some doubt; see the notes after the results.", "values": {"filled_shells": {"Cs 5p": {"electrons_per_atom": 5.9, "centre_eV": -5.3, "lower_mark_eV": -5.7, "upper_mark_eV": -4.1}, "Ag 4d": {"electrons_per_atom": 8.9, "centre_eV": -3.63, "lower_mark_eV": -5.6, "upper_mark_eV": -0.7}, "F 2p": {"electrons_per_atom": 5.7, "centre_eV": -2.15, "lower_mark_eV": -4.3, "upper_mark_eV": -1.1}}, "shares_within_0.3_eV_of_the_valence_band_top_percent": {"F 2p": 62, "Ag 4d": 36, "the rest": 2}, "shares_within_0.3_eV_of_the_conduction_band_bottom_percent": {"F 2p": 52, "Ag 4d": 45, "the rest": 3}, "shares_of_the_highest_filled_state_percent": {"F 2p": 63, "Ag 4d": 35, "the rest": 2}, "shares_of_the_lowest_empty_state_percent": {"F 2p": 51, "Ag 4d": 46, "the rest": 4}, "other_spins_edge_below_the_valence_band_top_eV": 0.89, "other_spins_edge_above_the_conduction_band_bottom_eV": 4.93, "top_and_bottom_have_opposite_spins": true}, "structure": {"cell": {"a": 6.258, "c": 5.26}, "sites": [["Cs", "2d", "1/3", "2/3", 0.2281], ["Li", "1a", 0, 0, 0], ["Ag", "1b", 0, 0, 0.5], ["F", "6i", 0.1465, 0.8535, 0.7548]], "relaxed_in": "r²SCAN", "starting_structure": "a calculated one, made by putting other elements into a structure from the Materials Project or the Crystallography Open Database and relaxing it with the learned potential PET-OMat"}, "ground_state": {"method": "r²SCAN", "program": "our DFT code", "energy_above_hull_meV_per_atom": 19, "magnetic_order": "ferromagnetic", "kind_of_order_is_decided_in_this_method": false}, "notes_on_the_results": {"notes": ["The highest energy at which Cs 5p holds most of the states is −4.95 eV, and the next band begins 0.05 eV above that.", "The remaining notes are on the crystal's structure and ground state.", "The magnetic order is undecided, since the lowest states are too close to rank with confidence.", "Without a U, the gap in r²SCAN of a compound with moments on an open d shell can be several times too narrow."]}, "run_times": {"this_property": ["Our DFT code, r²SCAN single point with density of states (10 atoms, 5×5×5 k-mesh, 1,100-point k-mesh for the density of states, spin-polarised): 9 s on 16 vCPUs (AMD EPYC)."]}}